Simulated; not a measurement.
{"formula": "Na2S4O6·2H2O", "space_group": "C2", "property": "refractive index and optical absorption", "method": {"name": "r²SCAN by independent particles, moved to HSE06's gap, without excitons, local fields, phonons or spin–orbit coupling", "program": "dft", "known_error": "In our tests on 54 crystals with direct gaps over 1.2 eV, it missed the refractive index measured below the gap by 3% on average, while Abbe numbers were about a quarter too high, and absorption near the edge was often only half the measured."}, "notes": ["Local fields, which are strong in a molecule or a molecular ion, would lower the index most along its bonds, and can halve the birefringence.", "Coordinates of k are in the reciprocal axes of the conventional cell.", "The remaining notes are on the crystal's structure and ground state.", "The gap in r²SCAN is typically 20 to 30% too narrow, by our tests."], "structure": {"cell": {"a": 14.514, "b": 6.331, "c": 5.42, "beta": 105.7}, "sites": [["Na", "4c", 0.2278, 0, 0.4784], ["H", "4c", 0.086, 0.6464, 0.258], ["H", "4c", 0.0975, 0.6559, 0.5519], ["S", "4c", 0.0234, 0.085, 0.8414], ["S", "4c", 0.1343, 0.3193, 0.9168], ["O", "4c", 0.0892, 0.5271, 0.8836], ["O", "4c", 0.1245, 0.7058, 0.4171], ["O", "4c", 0.1813, 0.2672, 0.7183], ["O", "4c", 0.193, 0.2801, 0.1767]], "relaxed_in": "r²SCAN", "starting_structure": "a calculated one from the Materials Project"}, "values": {"refractive_index_at_long_wavelengths": 1.68, "electronic_permittivity": 2.81, "refractive_index_at_589_nm": 1.7, "refractive_index_at_589_nm_by_polarisation": {"at 51° from c": 1.64, "along b": 1.66, "at 35° from a": 1.81}, "birefringence_at_long_wavelengths": 0.15, "birefringence_at_589_nm": 0.168, "abbe_number": 34, "onset_of_direct_absorption_at_1_per_μm_eV": 4.94, "onset_above_band_gap_eV": 0.0, "onset_of_direct_absorption_at_10_per_μm_eV": 4.96, "direct_absorption_at_589_nm_per_μm": 0, "efficiency_of_an_ideal_solar_cell_0.5_μm_thick_by_direct_absorption_percent": 0.0}, "ground_state": {"method": "r²SCAN", "program": "dft", "energy_above_hull_meV_per_atom": 40, "magnetic_order": "none"}, "notes_on_the_results": {"notes": ["Every transition is moved up by 0.95 eV, which makes the least direct gap 4.94 eV, as in HSE06. That is also its band gap.", "The transition across r²SCAN's least direct gap, at the zone-boundary point k = (0.5, 0.5, −0.5), is weak: its Kane energy 2|p|²/m is 0.70 eV, as a mean over polarisations. The first transition at that point whose mean Kane energy is 1 eV or more lies 2.03 eV higher. But absorption is strong just above that gap, so the transition across the least direct gap doesn't describe the edge.", "Some polarisation reaches 1 per μm at 4.94 eV, and at 5.72 eV all of them do, a spread of 0.78 eV. The first polarisation lies at 8° from c and the last at 35° from c, 43° apart.", "Up to 12 eV, the mean ε₂, smoothed, has 6 peaks, of which the lowest in energy and the most prominent are 3.0 at 6.0 eV, 3.9 at 7.3 eV, 3.7 at 8.7 eV and 3.1 at 10.0 eV.", "The onsets share the error of HSE06's gap. In our tests on crystals other than halides to which it gave 4 to 6 eV, HSE06 missed 14 measured band gaps by 0.4 eV on average, nearly always too narrow, and 28 edges of absorption by as much, either way."]}, "run_times": {"this_property": ["HSE06 single point with band energies (18 atoms, 30 k-points, bands at 5 k-points): 32 s on 16 vCPUs (AMD EPYC).", "r²SCAN single point with independent-particle optics, 2 runs (18 atoms, 75 k-points): 28 s (1 k-point for the optics, 31 empty bands) and 5.7 min (53 empty bands) on 4 vCPUs (AMD EPYC).", "Together these used 33 vCPU-minutes."]}}